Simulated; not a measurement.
{"material": "amorphous SiO₂/largely crystalline HfO₂ with an oxide layer of 75% Al and 25% W", "family": "dipole layers between amorphous silica and largely crystalline hafnia", "design": {"dopant": "W", "codopant": "Al", "share": 75}, "added_cations_1e14_per_cm2": {"Al": 5.44, "W": 1.81}, "method": "Learned potentials made this structure. NEP89 quenched the two films, and PET-MAD relaxed them, and then, with every mass set to 25 u, melted the middle of the stack at 5000 K, held it at 3200 K for 4.5 ps, cooled it to 1400 K in 9 ps and then to 100 K, and relaxed it. r²SCAN at 500 eV (PAW, Γ point, dipole correction) then relaxed it for up to 12 steps, towards 0.12 eV/Å. Atoms tagged 0 stayed where the potentials put them, and those tagged 2 moved as one body. The undoped stacks' and crystalline oxides' values were calculated beforehand in the DFT code, with the same PAW files. A threshold shift is the vacuum step of a blank, which is the same stack with a layer of HfO₂, less this stack's.", "check_against_measurements": "This method missed its check: for six elements, differences between mean shifts were 0.32 V off, where 0.25 was allowed and predicting no change gives 0.44. That supports a large change's direction, and not its size. The other quantities are unchecked. Measured with Al alone, in other stacks: +40 mV for each 10¹⁴/cm² (Suarez-Segovia et al., IEEE Electron Device Letters), and +0.12 V for 0.56 nm of its oxide (Zheng et al., IEEE Transactions on Electron Devices, 2022). No measured shift was compared for W.", "limits": "There is no silicon channel, gate metal or fixed charge, and the layer was put at the interface by hand. The potentials have no explicit long-range electrostatics. PET-MAD's energies favour large dipoles more than r²SCAN's do, so it probably exaggerates differences between layers. The slab's free faces can set its gap. The melt's height is fixed by an assumed volume for each oxide, which the added thickness mostly repeats.", "note": "This is one small glass. Its step scatters from glass to glass by 0.6 to 1.2 V, depending on the layer, so only the mean of many is a prediction. A state's shares are as the DFT code divides it among the atoms, and another division would give other shares.", "zero_of_the_shifts": "The blank only adds HfO₂ to HfO₂, which should shift nothing, yet its vacuum step lies 0.26 ± 0.05 V from that of the stack with no layer, for an unknown cause. So the zero of these shifts is unsure by about that much, and those from the blank were mostly more negative than the measured ones.", "threshold_shift_of_all_cells_V": {"mean": 0.065, "standard_error": 0.077, "cells": 125, "mean_from_the_stack_with_no_layer": 0.329}, "r2SCAN": {"vacuum_step_hafnia_less_silica_eV": -1.709, "slab_gap_eV": 2.987, "highest_filled_state_shares": {"O": 0.95, "Si": 0.01, "Hf": 0.01, "Al": 0.03, "W": 0.0}, "lowest_empty_state_shares": {"O": 0.39, "Si": 0.01, "Hf": 0.04, "Al": 0.0, "W": 0.56}, "threshold_shift_V": 0.433, "largest_force_left_eV_per_angstrom": 0.058, "dopants": {"Al": {"effective_coordination_number": 4.15, "oxygen_bond_angstrom": 1.795, "share_of_its_oxygens_on_Si": 0.25, "share_of_its_oxygens_on_Hf": 0.6}, "W": {"effective_coordination_number": 4.46, "oxygen_bond_angstrom": 1.847, "share_of_its_oxygens_on_Si": 0.1, "share_of_its_oxygens_on_Hf": 0.6}}, "Si_O_Si_bridges": 42, "oxygens_on_one_Si": 12, "O_O_bonds": 0}, "structure_from_the_learned_potentials": {"cell_angstrom": [10.5, 10.5, 29.0], "elements": "O O O O O O Si O Si Si Si O O O O O Si Si Si O O O O O O Si Si Si O O O Si O O O O Si O O O O Si O O O O Si Si O O Si Si O O Si O O O O O Si Si Si Si O O O Si O O O Si O O Hf O O Hf Hf Hf O O O Hf O O O O Hf O O O Hf O O Hf O O O O Hf O Hf O O Hf O O O O O O Hf Hf Hf O Hf Hf O O O Hf Hf O Hf O O O Hf O Hf O O O O O O O O Hf Hf O O Hf Al O O Al O O W O O Al Al W O O O O O O Al O Al O O", "tags": "01000110010010111010110110011101111010000110111101110000110000011010101022221112112112212212212122211122122221112211111112221112121121212122221111111111111111111111111", "positions_angstrom": [[2.609, 7.785, 8.182], [6.239, 5.187, 11.571], [5.663, 5.964, 8.399], [4.306, 8.141, 6.234], [8.296, 1.01, 6.071], [5.594, 9.374, 17.632], [10.236, 2.878, 14.48], [8.242, 5.737, 7.394], [5.286, 4.387, 8.333], [10.029, 4.462, 11.777], [10.488, 8.053, 6.348], [6.395, 3.799, 7.324], [1.414, 10.048, 12.483], [2.153, 3.563, 5.614], [5.196, 3.765, 9.774], [0.945, 9.592, 9.634], [2.947, 10.056, 13.063], [8.825, 5.439, 5.908], [1.273, 8.076, 9.067], [3.838, 4.085, 7.671], [4.907, 1.043, 10.134], [3.609, 5.393, 11.355], [0.274, 1.742, 5.904], [4.734, 2.966, 12.047], [6.837, 7.475, 19.653], [6.728, 1.001, 6.401], [0.624, 3.317, 6.148], [5.377, 8.211, 16.473], [7.672, 6.723, 9.749], [5.579, 6.726, 17.177], [6.477, 1.127, 8.029], [5.839, 0.169, 9.168], [1.977, 4.359, 9.732], [7.037, 9.981, 10.082], [4.128, 0.468, 12.468], [6.797, 8.0, 7.418], [0.761, 3.389, 9.292], [1.538, 8.068, 5.83], [9.853, 0.628, 8.099], [2.889, 5.972, 6.159], [6.051, 10.086, 5.977], [2.057, 5.545, 10.836], [9.349, 0.619, 10.639], [4.785, 4.361, 5.254], [3.402, 8.544, 13.199], [1.028, 1.804, 9.611], [5.166, 1.439, 11.69], [0.059, 0.486, 9.539], [9.567, 6.902, 5.61], [10.01, 3.825, 10.258], [7.916, 0.142, 11.327], [7.45, 6.223, 11.284], [9.976, 4.324, 5.578], [4.895, 9.647, 8.299], [7.15, 6.618, 8.211], [6.222, 2.207, 5.417], [0.976, 5.2, 11.996], [1.524, 7.002, 10.277], [7.487, 4.775, 5.145], [0.604, 3.731, 7.703], [3.409, 4.463, 6.137], [5.507, 8.925, 6.98], [6.265, 3.812, 5.703], [4.895, 4.37, 11.244], [3.828, 8.363, 15.961], [0.049, 7.833, 8.0], [9.877, 3.386, 12.951], [2.859, 7.511, 6.599], [8.828, 5.549, 11.831], [9.984, 9.557, 5.999], [7.154, 7.474, 12.25], [9.77, 0.587, 6.492], [8.872, 3.606, 21.841], [1.879, 8.857, 21.848], [7.122, 10.271, 22.326], [3.622, 1.211, 23.855], [3.224, 4.986, 20.184], [10.304, 9.942, 13.597], [1.941, 8.55, 19.698], [5.374, 2.358, 23.429], [0.271, 6.048, 16.398], [3.714, 0.609, 16.907], [3.627, 8.902, 23.806], [7.641, 7.5, 14.123], [6.471, 8.531, 15.331], [1.875, 6.135, 22.038], [7.125, 6.462, 23.85], [0.294, 10.077, 20.163], [7.124, 5.021, 22.325], [1.874, 3.608, 21.844], [5.291, 4.636, 18.784], [5.377, 3.604, 21.842], [3.623, 10.27, 22.33], [0.037, 7.563, 19.881], [8.874, 8.855, 21.844], [7.164, 5.731, 18.403], [0.125, 6.462, 23.853], [5.372, 0.884, 22.041], [7.124, 1.212, 23.851], [8.765, 7.118, 18.123], [1.932, 3.465, 19.729], [0.137, 4.762, 20.165], [8.873, 2.359, 23.426], [3.625, 3.653, 23.8], [3.957, 7.51, 19.448], [1.876, 7.606, 23.43], [1.874, 0.885, 22.04], [0.123, 1.213, 23.853], [3.626, 6.46, 23.851], [7.346, 2.206, 20.245], [7.208, 5.776, 14.862], [3.532, 2.34, 19.698], [0.124, 10.272, 22.329], [3.624, 5.021, 22.324], [8.675, 8.448, 19.696], [8.538, 9.83, 12.612], [5.403, 2.959, 19.834], [3.613, 5.804, 18.358], [6.705, 4.192, 16.803], [1.891, 7.004, 18.321], [6.667, 1.359, 16.144], [5.375, 7.607, 23.426], [1.874, 2.358, 23.428], [0.123, 8.903, 23.804], [5.298, 8.925, 19.741], [3.567, 9.896, 20.207], [1.586, 9.684, 17.987], [8.874, 0.882, 22.038], [0.038, 6.043, 18.437], [5.372, 8.856, 21.841], [10.487, 0.589, 18.466], [7.106, 9.994, 20.218], [5.375, 6.133, 22.036], [0.251, 2.231, 19.549], [7.122, 8.904, 23.801], [1.014, 1.218, 16.684], [7.124, 3.655, 23.802], [7.375, 4.801, 20.191], [0.121, 3.654, 23.799], [0.124, 5.022, 22.326], [8.875, 7.607, 23.429], [8.875, 6.134, 22.038], [8.601, 1.996, 18.071], [8.952, 3.41, 19.736], [3.47, 7.381, 14.458], [10.329, 1.224, 14.271], [0.979, 9.104, 15.42], [0.533, 7.348, 15.26], [8.754, 10.056, 18.422], [1.799, 4.487, 17.922], [5.52, 4.97, 15.429], [8.991, 3.11, 15.441], [2.706, 0.264, 14.559], [7.75, 2.674, 16.515], [5.459, 0.634, 17.073], [2.172, 10.441, 16.282], [1.996, 6.477, 14.753], [1.074, 3.615, 15.033], [3.703, 5.007, 16.335], [9.64, 7.916, 14.284], [4.819, 6.303, 14.321], [5.352, 3.556, 14.534], [7.497, 0.859, 19.06], [5.79, 1.258, 18.659], [1.764, 4.936, 15.944], [6.785, 1.191, 11.944], [8.934, 4.642, 18.174]]}, "structure_after_r2SCAN": {"cell_angstrom": [10.5, 10.5, 29.0], "elements": "O O O O O O Si O Si Si Si O O O O O Si Si Si O O O O O O Si Si Si O O O Si O O O O Si O O O O Si O O O O Si Si O O Si Si O O Si O O O O O Si Si Si Si O O O Si O O O Si O O Hf O O Hf Hf Hf O O O Hf O O O O Hf O O O Hf O O Hf O O O O Hf O Hf O O Hf O O O O O O Hf Hf Hf O Hf Hf O O O Hf Hf O Hf O O O Hf O Hf O O O O O O O O Hf Hf O O Hf Al O O Al O O W O O Al Al W O O O O O O Al O Al O O", "tags": "01000110010010111010110110011101111010000110111101110000110000011010101022221112112112212212212122211122122221112211111112221112121121212122221111111111111111111111111", "positions_angstrom": [[2.609, 7.785, 8.182], [6.273, 5.296, 11.586], [5.663, 5.964, 8.399], [4.306, 8.141, 6.234], [8.296, 1.01, 6.071], [5.571, 9.789, 17.62], [10.213, 3.175, 14.518], [8.242, 5.737, 7.394], [5.286, 4.387, 8.333], [10.049, 4.604, 11.761], [10.488, 8.053, 6.348], [6.395, 3.799, 7.324], [1.329, 10.424, 12.473], [2.153, 3.563, 5.614], [5.251, 3.813, 9.794], [0.95, 9.625, 9.622], [2.86, 10.346, 13.051], [8.825, 5.439, 5.908], [1.273, 8.107, 9.057], [3.838, 4.085, 7.671], [4.88, 1.107, 10.105], [3.645, 5.491, 11.301], [0.274, 1.742, 5.904], [4.74, 3.086, 12.049], [6.824, 7.899, 19.657], [6.728, 1.001, 6.401], [0.624, 3.317, 6.148], [5.35, 8.635, 16.451], [7.678, 6.78, 9.732], [5.567, 7.159, 17.165], [6.477, 1.127, 8.029], [5.812, 0.192, 9.169], [1.986, 4.4, 9.731], [6.996, 10.026, 10.116], [4.117, 0.634, 12.452], [6.797, 8.0, 7.418], [0.758, 3.436, 9.301], [1.538, 8.068, 5.83], [9.853, 0.628, 8.099], [2.889, 5.972, 6.159], [6.051, 10.086, 5.977], [2.085, 5.605, 10.815], [9.34, 0.617, 10.656], [4.785, 4.361, 5.254], [3.214, 8.812, 13.205], [0.991, 1.849, 9.636], [5.155, 1.571, 11.642], [0.052, 0.512, 9.543], [9.567, 6.902, 5.61], [10.02, 3.919, 10.265], [7.874, 0.228, 11.329], [7.472, 6.345, 11.285], [9.976, 4.324, 5.578], [4.895, 9.647, 8.299], [7.15, 6.618, 8.211], [6.222, 2.207, 5.417], [1.02, 5.277, 11.992], [1.522, 7.054, 10.276], [7.487, 4.775, 5.145], [0.604, 3.731, 7.703], [3.409, 4.463, 6.137], [5.507, 8.925, 6.98], [6.265, 3.812, 5.703], [4.937, 4.476, 11.239], [3.779, 8.765, 15.973], [0.049, 7.833, 8.0], [9.866, 3.569, 12.963], [2.859, 7.511, 6.599], [8.877, 5.717, 11.806], [9.984, 9.557, 5.999], [7.153, 7.636, 12.186], [9.77, 0.587, 6.492], [8.858, 4.02, 21.843], [1.865, 9.272, 21.85], [7.108, 10.685, 22.329], [3.608, 1.626, 23.858], [3.209, 5.41, 20.182], [10.262, 10.247, 13.635], [1.931, 8.948, 19.704], [5.36, 2.772, 23.431], [0.228, 6.388, 16.433], [3.696, 1.018, 16.865], [3.614, 9.317, 23.809], [7.595, 7.953, 14.049], [6.409, 8.973, 15.285], [1.861, 6.55, 22.041], [7.111, 6.876, 23.853], [0.282, 10.492, 20.158], [7.11, 5.435, 22.327], [1.861, 4.022, 21.846], [5.28, 5.057, 18.782], [5.363, 4.019, 21.844], [3.61, 10.684, 22.332], [0.023, 7.982, 19.9], [8.86, 9.269, 21.847], [7.14, 6.162, 18.415], [0.112, 6.876, 23.855], [5.359, 1.298, 22.043], [7.11, 1.627, 23.853], [8.755, 7.553, 18.141], [1.927, 3.876, 19.736], [0.128, 5.171, 20.167], [8.859, 2.773, 23.428], [3.612, 4.067, 23.803], [3.945, 7.93, 19.426], [1.862, 8.021, 23.433], [1.861, 1.299, 22.042], [0.11, 1.627, 23.856], [3.612, 6.874, 23.854], [7.334, 2.612, 20.261], [7.207, 6.255, 14.877], [3.53, 2.764, 19.736], [0.11, 10.686, 22.331], [3.611, 5.435, 22.327], [8.668, 8.88, 19.701], [8.435, 9.993, 12.702], [5.399, 3.381, 19.84], [3.603, 6.212, 18.348], [6.687, 4.609, 16.787], [1.868, 7.398, 18.334], [6.648, 1.762, 16.128], [5.361, 8.022, 23.429], [1.86, 2.772, 23.431], [0.11, 9.318, 23.806], [5.28, 9.34, 19.738], [3.552, 10.305, 20.211], [1.584, 10.059, 17.986], [8.86, 1.296, 22.041], [0.008, 6.461, 18.461], [5.359, 9.27, 21.844], [10.484, 0.998, 18.461], [7.089, 10.418, 20.214], [5.361, 6.547, 22.038], [0.245, 2.651, 19.52], [7.108, 9.318, 23.803], [1.01, 1.578, 16.678], [7.11, 4.069, 23.805], [7.342, 5.209, 20.195], [0.107, 4.069, 23.802], [0.11, 5.437, 22.328], [8.861, 8.022, 23.432], [8.861, 6.548, 22.041], [8.559, 2.423, 18.075], [8.934, 3.822, 19.736], [3.406, 7.729, 14.505], [10.265, 1.505, 14.368], [0.95, 9.438, 15.425], [0.487, 7.678, 15.29], [8.747, 10.485, 18.422], [1.824, 4.872, 17.913], [5.533, 5.402, 15.416], [8.967, 3.492, 15.45], [2.664, 0.591, 14.537], [7.712, 3.078, 16.51], [5.442, 1.048, 17.063], [2.167, 10.791, 16.276], [1.959, 6.797, 14.814], [1.049, 3.931, 15.06], [3.732, 5.388, 16.331], [9.602, 8.241, 14.318], [4.808, 6.746, 14.335], [5.398, 4.031, 14.449], [7.475, 1.28, 19.06], [5.771, 1.685, 18.646], [1.729, 5.271, 15.972], [6.772, 1.33, 11.889], [8.898, 5.07, 18.192]]}, "run_times": ["melt and quench of 2 cells with the learned potential PET-MAD, 64 runs (167 atoms): 2,477 to 5,431 s each on 4 vCPUs (AMD EPYC, Intel Xeon).", "r²SCAN relaxation, 128 runs (167 atoms): 90 to 1,024 s each on 16 vCPUs (AMD EPYC, Intel Xeon).", "HSE06 single point, 4 runs (167 atoms): 403 to 511 s each on 16 vCPUs (AMD EPYC)."]}